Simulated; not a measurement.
{"formula": "CoReO4", "space_group": "Cmmm", "property": "magnetic ground state among collinear orders", "method": {"name": "r²SCAN+U (U = 2.3 eV on Co)", "program": "dft", "known_error": "On oxides and halides with a U in our tests, it told rightly whether a magnet has a net moment or is an antiferromagnet in 158 of 184, missed measured ordered moments by 0.3 μB on average, and gave an order to 10 of 11 that really have none. Its competing phases and elements may have used any of our builds. Put on one zero, their energies agreed within 0.13 meV per atom in nine of ten, but about one magnetic run in fifty ended in another state."}, "notes": ["The moments are spins alone, and a site's is that within a sphere whose radius is about 0.4 of its atom's shortest bond. That holds only a third to three quarters of a 4d or 5d ion's spin.", "A label such as O2 counts that element's sites, in the structure's order.", "The values with spin–orbit coupling rest on a further run, with no atom moved and the spins started along c. All the others leave it out.", "The magnetic orders were compared without spin–orbit coupling, which is strong on Re, and can change which is lowest."], "caution": "Some of these results are doubtful; see the notes after them.", "values": {"magnetic_order": "antiferromagnetic", "kind_of_order_is_decided_in_this_method": true, "net_moment_μB_per_formula_unit": 0.0, "site_moments_μB": {"Co": [2.54, -2.54], "Re": [0.45, -0.45], "O2": [0.06, -0.06]}, "with_spin_orbit": {"sizes_of_spin_moments_μB": {"Co": 2.54, "Re": 0.44}}, "without_it_on_the_same_k_points": {"sizes_of_spin_moments_μB": {"Co": 2.54, "Re": 0.45}}, "list_of_orders": [{"order": "the ground state's order (spins opposed in none of the Co–Co pairs at 3.05 Å and all at 4.61 Å)", "energy_meV_per_magnetic_atom": -147}, {"order": "spins opposed in half of the Co–Co pairs at 3.05 Å and all at 4.61 Å", "energy_meV_per_magnetic_atom": -131}, {"order": "parallel spins on Co with Re opposed", "energy_meV_per_magnetic_atom": -123}, {"order": "spins opposed in all of the Co–Co pairs at 3.05 Å and none at 4.61 Å", "energy_meV_per_magnetic_atom": -81}, {"order": "parallel spins", "energy_meV_per_magnetic_atom": 0}]}, "structure": {"cell": {"a": 6.413, "b": 6.572, "c": 3.073}, "sites": [["Co", "2a", 0, 0, 0], ["Re", "2c", 0.5, 0, 0.5], ["O", "4h", 0.2156, 0, 0.5], ["O", "4i", 0, 0.3104, 0]], "relaxed_in": "r²SCAN+U (U = 2.3 eV on Co)", "starting_structure": "a calculated one from the Materials Project"}, "ground_state": {"method": "r²SCAN+U", "program": "dft", "energy_above_hull_meV_per_atom": 34}, "notes_on_the_results": {"notes": ["By their coarse meshes of k-points, the list's energies can be several meV off.", "The crystal lies 34 meV per atom above another structure of this formula, one from our own calculations in space group C2/m.", "Spins are parallel out to 3.07 Å, and opposed in all of the Co–Co pairs at 4.58 Å and in all at 4.61 Å. The spins form alternating (010) layers, 3.3 Å apart.", "This is the lowest state found from 22 collinear starts. The list's distances and energies, per Co, are from rougher runs with fewer k-points, on one structure close to the final one. With the two compared states relaxed and with the full k-points, this state lies 23 meV per Co below the state whose large Co spins are parallel. The list leaves out further states, from −79 up. In the list, the state at 0 is a metal.", "By our own fit to the orders' energies, the couplings compete. So a non-collinear order, which this search leaves out, may be lower.", "The electrons with a U may settle in several states, and this is the lowest that a search found in this cell. The orbitals with a U have less symmetry than the starting structure, and the atoms were free to follow.", "The crystal has moments on Re, which has no U, and in our tests on such compounds the gap in r²SCAN+U was typically a third of HSE06's."]}}